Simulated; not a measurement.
{"formula": "YCmZr2O7", "space_group": "Imma", "property": "relaxed structure and formation energy", "method": {"name": "r²SCAN", "program": "dft", "known_error": "On compounds of Pa to Cm in our tests, with or without rVV10, it missed over 50 measured formation enthalpies by 0.07 to 0.08 eV per atom and 147 volumes by 2.2% on average."}, "notes": ["DFT took every step of the relaxation. No distortion of lower symmetry was looked for, except any that an order of spins or orbitals brings, so the crystal may be unstable against one.", "The values with spin–orbit coupling rest on a further run, with no atom moved and the spins started along c. All the others leave it out. With Pa to Cm we haven't tested the coupling's effect on the formation energy against measurement, and it can differ much between functionals and between programs.", "The hull is built from a list of measured and predicted phases of these elements, in the same method. Most of those were relaxed by a learned potential and then loosely by DFT, which in a few left the potential's cell as it was.", "In our tests the cohesive energies of 22 transition metals missed by 0.4 eV per atom on average, and a compound carries its elements' errors in proportion.", "In our tests the cohesive energies of Th to Cm missed by up to 1 eV per atom.", "The density takes Cm's mass number as 247.", "A label such as Zr1 counts that element's sites, in the structure's order.", "Our list of phases has no other structure of this formula, so none was compared.", "Nearly all the compounds of Cm from which the hull is built are copies of like elements' compounds, so a missing competing phase is likelier than usual.", "Curium has no stable isotope, so this crystal is radioactive.", "The gap in r²SCAN is typically 20 to 30% too narrow, by our tests.", "With spin–orbit coupling a gap in r²SCAN is usually too narrow, so it needn't be nearer the real one than the gap without.", "r²SCAN can choose the wrong magnetic order, or give one to a crystal that really has none."], "values": {"formation_energy_eV_per_atom": -3.719, "energy_above_hull_meV_per_atom": 29, "cohesive_energy_eV_per_atom": 7.28, "band_gap_eV": 2.78, "gap_is_direct": false, "least_direct_gap_eV": 2.97, "density_g_per_cm3": 7.06, "volume_Å3_per_atom": 13.48, "magnetic_order": "antiferromagnetic", "kind_of_order_is_decided_in_this_method": true, "net_moment_μB_per_formula_unit": 0.0, "formation_energy_with_spin_orbit_eV_per_atom": -3.711, "band_gap_with_spin_orbit_eV": 2.46, "dimensions_of_bonding": 3, "is_polar": false, "nearest_neighbours_Å": {"Zr–O": 2.08, "Y–O": 2.25, "Cm–O": 2.34}, "neighbours": {"Y": "8 O (2 at 2.25, 4 at 2.53 and 2 at 2.55 Å, the nearest two 180° apart)", "Cm": "8 O (2 at 2.34, 2 at 2.54 and 4 at 2.55 Å) [distorted CmO₈ cube]", "Zr1 and Zr2": "6 O at 2.08 to 2.09 Å [ZrO₆ octahedron, angles 80 to 100°]", "O1": "2 Y at 2.25 Å and 2 Cm at 2.34 Å", "O2": "2 Zr at 2.08 Å (128° apart) and 2 Y at 2.55 Å", "O3": "2 Zr at 2.09 Å (127° apart) and 2 Cm at 2.54 Å", "O4": "2 Zr at 2.09 Å (127° apart), 1 Y at 2.53 Å and 1 Cm at 2.55 Å"}, "shortest_distances_of_other_pairs_Å": {"Y–Zr": 3.74, "Cm–Cm": 3.74, "Zr–Zr": 3.74, "Y–Y": 3.74, "Cm–Zr": 3.74, "Y–Cm": 3.74}, "lowest_mixture_of_other_formulas": [{"formula": "Cm2Zr2O7", "space_group": "Fd-3m", "share_of_atoms": 0.5, "formation_energy_eV_per_atom": -3.662, "structure_is_by_analogy": true}, {"formula": "Y4Zr3O12", "space_group": "P-1", "share_of_atoms": 0.345, "formation_energy_eV_per_atom": -3.844, "structure_is_from": "the Materials Project"}, {"formula": "Y2Zr4O11", "space_group": "Cm", "share_of_atoms": 0.154, "formation_energy_eV_per_atom": -3.811, "structure_is_from": "our own calculations"}], "energy_above_that_mixture_meV_per_atom": 29}, "structure": {"cell": {"a": 7.486, "b": 7.481, "c": 10.592}, "sites": [["Y", "4c", 0.25, 0.25, 0.25], ["Cm", "4a", 0, 0, 0], ["Zr", "4b", 0, 0, 0.5], ["Zr", "4d", 0.25, 0.25, 0.75], ["O", "4e", 0, 0.25, 0.1327], ["O", "4e", 0, 0.25, 0.4132], ["O", "4e", 0, 0.25, 0.8374], ["O", "16j", 0.2114, 0.0362, 0.6262]], "relaxed_in": "r²SCAN", "before_relaxation": {"source": "a guess, made by putting other elements into another crystal's structure, with its cell estimated from like compounds, by learned potentials and a fit to DFT's volumes", "space_group": "Imma", "cell": {"a": 7.478, "b": 7.486, "c": 10.582}, "sites": [["Y", "4c", 0.25, 0.25, 0.25], ["Cm", "4a", 0, 0, 0], ["Zr", "4b", 0, 0, 0.5], ["Zr", "4d", 0.25, 0.25, 0.75], ["O", "4e", 0, 0.25, 0.1339], ["O", "4e", 0, 0.25, 0.414], ["O", "4e", 0, 0.25, 0.8372], ["O", "16j", 0.2111, 0.0365, 0.6262]]}}, "notes_on_the_results": {"notes": ["Through its 8 O, Y shares edges with 2 Y, 4 Cm and 6 Zr. Through its 8 O, Cm shares edges with 4 Y, 2 Cm and 6 Zr. Through its 6 O, Zr1 shares edges with 4 Y and 2 Cm, and corners with 6 Zr (Zr–O–Zr 127 to 128°). Through its 6 O, Zr2 shares edges with 2 Y and 4 Cm, and corners with 6 Zr (Zr–O–Zr 127°).", "The formation energy is relative to hcp Y (ferromagnetic in r²SCAN, unlike the real metal; the moments lower that metal by about 40 meV per Y atom), antiferromagnetic distorted double hcp Cm, ω-Zr (lower in r²SCAN than its usual form) and O₂ molecules.", "The relaxed crystal is itself among the listed phases, one built by analogy with a form of LaNdZr₂O₇.", "The band gap is indirect, from the zone-boundary point k = (0.5, 0.5, 0) to Γ. The least direct gap lies at Γ. Here k is in the reciprocal axes of the conventional cell."]}, "run_times": {"relaxation_and_ground_state": ["r²SCAN single point, 6 runs (22 atoms, spin-polarised): from 46 s (3×3×3 k-mesh, light settings) to 78 s (48 k-points, light settings) on 4 vCPUs (Intel Xeon), summing to 6.1 min.", "r²SCAN single point, 8 runs (spin-polarised): from 28 s (44 atoms, 24 k-points, light settings) to 63 s (44 atoms, 32 k-points, light settings) on 16 vCPUs (Intel Xeon), summing to 4.8 min.", "r²SCAN relaxation (22 atoms, 3×3×3 k-mesh, spin-polarised, 5 steps): 42 s on 16 vCPUs (Intel Xeon).", "r²SCAN single point with band energies, 3 runs (22 atoms, spin-polarised): from 14 s (3×3×3 k-mesh, bands at 12 k-points) to 76 s (5×5×5 k-mesh, bands at 90 k-points) on 16 vCPUs (Intel Xeon), summing to 2.6 min.", "r²SCAN+SOC single point with band energies, 2 runs (22 atoms, 3×3×3 k-mesh): 1.9 min (bands at 12 k-points) and 17 min (with a search for the band edges over many further k-points) on 16 vCPUs (Intel Xeon).", "Together these used 7.7 vCPU-hours."]}}